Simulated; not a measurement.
{"formula": "YMg", "space_group": "Pm-3m", "property": "the elastic constants, and the bulk, shear and Young's moduli", "method": {"name": "small strains, starting from the crystal as relaxed in LDA", "program": "our DFT code", "run_in": "LDA", "as_run": ["Our DFT code strained the relaxed crystal, in LDA."], "in_general": "The cell is strained slightly along each independent direction, its atoms are relaxed, and the elastic constants are read from the stresses, in the ground state's own method and magnetic order. The moduli are Hill's means for a dense polycrystal at 0 K. They say how a perfect crystal gives at first, and nothing of when it yields or breaks. Our DFT code, VASP or ABINIT gives the forces and stresses, and our own scripts fit the constants to them. Outside our DFT code they also relax the atoms, and they correct VASP's stress for its cutoff."}, "notes": ["Our DFT code strained the relaxed crystal, in LDA."], "caution": "Some of these results are doubtful; see the notes after them.", "structure": {"cell": {"a": 3.705}, "sites": [["Y", "1a", 0, 0, 0], ["Mg", "1b", 0.5, 0.5, 0.5]], "relaxed_in": "LDA", "starting_structure": "a measured one from the Crystallography Open Database"}, "values": {"bulk_modulus_in_GPa": 46, "shear_modulus_in_GPa": 23, "Young's_modulus_in_GPa": 59}, "notes_on_the_results": {"notes": ["Elastic constants in GPa (atoms relaxed under strains of about 2%): C₁₁ = 58.0, C₁₂ = 40.1, C₄₄ = 41.9.", "A polycrystal, by Hill's mean: bulk modulus 46.1 GPa, shear modulus 22.8 GPa, Young's modulus 58.8 GPa, Poisson's ratio 0.29. The crystal is so anisotropic that the mean is only a rough guide, since Reuss's and Voigt's bounds put the shear modulus between 16.9 and 28.7 GPa."]}, "run_times": {"this_calculation": ["Our DFT code, LDA relaxation in a fixed cell for the elastic constants, 2 runs (2 atoms, 22×22×22 k-mesh, 1 step): 4 to 6 s each on 16 vCPUs."]}}